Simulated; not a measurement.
{"material": "amorphous SiO₂/largely crystalline HfO₂ with an oxide layer of 50% Ga and 50% Lu", "family": "dipole layers between amorphous silica and largely crystalline hafnia", "design": {"dopant": "Ga", "codopant": "Lu", "share": 50}, "added_cations_1e14_per_cm2": {"Ga": 3.63, "Lu": 3.63}, "method": "Learned potentials made this structure. NEP89 quenched the two films, and PET-MAD relaxed them, and then, with every mass set to 25 u, melted the middle of the stack at 5000 K, held it at 3200 K for 4.5 ps, cooled it to 1400 K in 9 ps and then to 100 K, and relaxed it. r²SCAN at 500 eV (PAW, Γ point, dipole correction) then relaxed it for up to 12 steps, towards 0.12 eV/Å. Atoms tagged 0 stayed where the potentials put them, and those tagged 2 moved as one body. The undoped stacks' and crystalline oxides' values were calculated beforehand in the DFT code, with the same PAW files. A threshold shift is the vacuum step of a blank, which is the same stack with a layer of HfO₂, less this stack's.", "check_against_measurements": "This method missed its check: for six elements, differences between mean shifts were 0.32 V off, where 0.25 was allowed and predicting no change gives 0.44. That supports a large change's direction, and not its size. The other quantities are unchecked. No measured shift was compared for Ga. No measured shift was compared for Lu.", "limits": "There is no silicon channel, gate metal or fixed charge, and the layer was put at the interface by hand. The potentials have no explicit long-range electrostatics. PET-MAD's energies favour large dipoles more than r²SCAN's do, so it probably exaggerates differences between layers. The slab's free faces can set its gap. The melt's height is fixed by an assumed volume for each oxide, which the added thickness mostly repeats.", "note": "This is one small glass. Its step scatters from glass to glass by 0.6 to 1.2 V, depending on the layer, so only the mean of many is a prediction. A state's shares are as the DFT code divides it among the atoms, and another division would give other shares.", "zero_of_the_shifts": "The blank only adds HfO₂ to HfO₂, which should shift nothing, yet its vacuum step lies 0.26 ± 0.05 V from that of the stack with no layer, for an unknown cause. So the zero of these shifts is unsure by about that much, and those from the blank were mostly more negative than the measured ones.", "threshold_shift_of_all_cells_V": {"mean": 0.022, "standard_error": 0.071, "cells": 127, "mean_from_the_stack_with_no_layer": 0.288}, "r2SCAN": {"vacuum_step_hafnia_less_silica_eV": -1.701, "slab_gap_eV": 4.011, "highest_filled_state_shares": {"O": 0.93, "Si": 0.02, "Hf": 0.0, "Ga": 0.0, "Lu": 0.04}, "lowest_empty_state_shares": {"O": 0.56, "Si": 0.03, "Hf": 0.2, "Ga": 0.16, "Lu": 0.05}, "threshold_shift_V": -0.001, "largest_force_left_eV_per_angstrom": 0.315, "dopants": {"Ga": {"effective_coordination_number": 4.3, "oxygen_bond_angstrom": 1.906, "share_of_its_oxygens_on_Si": 0.28, "share_of_its_oxygens_on_Hf": 0.78}, "Lu": {"effective_coordination_number": 5.34, "oxygen_bond_angstrom": 2.233, "share_of_its_oxygens_on_Si": 0.52, "share_of_its_oxygens_on_Hf": 0.57}}, "Si_O_Si_bridges": 41, "oxygens_on_one_Si": 14, "O_O_bonds": 0}, "structure_from_the_learned_potentials": {"cell_angstrom": [10.5, 10.5, 29.0], "elements": "O O O O O Si Si Si Si O Si Si O O O O O O O O Si Si O O Si Si O O O O Si O O Si Si O O Si O O Si Si Si Si O Si O O O O O O Si Si O O O Si O O O O O Si O O O O O Si O O Hf O Hf Hf Hf Hf O O O O O O O O O O O Hf O O O O O O O O O O O O O O Hf Hf Hf O O O O O Hf Hf Hf O O O O O Hf Hf Hf Hf Hf Hf O Hf O Hf Hf O O O O O Hf Hf O O Hf O O O O O O Ga O Ga O O O Lu Ga Lu O Lu O Ga O O O Lu", "tags": "01101001111001001110010101100011110000111111101110000111000000000011100122111121112121122122212112121221121221212121121212212222112211112122211211111111111111111111", "positions_angstrom": [[1.5, 6.109, 8.795], [7.644, 6.11, 12.9], [0.37, 8.672, 13.096], [9.453, 1.032, 5.468], [0.317, 6.151, 12.462], [4.208, 8.184, 6.473], [9.647, 2.476, 6.263], [0.314, 8.48, 14.791], [0.951, 7.521, 11.977], [4.308, 10.033, 11.34], [7.964, 5.055, 9.616], [3.072, 6.487, 8.662], [7.533, 4.379, 8.165], [9.223, 7.978, 14.985], [8.498, 3.562, 5.85], [2.8, 2.696, 7.787], [2.19, 1.496, 10.076], [0.044, 2.916, 10.675], [5.359, 7.309, 12.06], [9.347, 2.106, 7.826], [7.524, 4.675, 6.578], [5.195, 2.478, 14.138], [7.769, 8.031, 7.907], [2.224, 3.042, 12.25], [6.704, 9.218, 7.937], [0.075, 6.775, 9.154], [7.878, 8.381, 11.613], [3.265, 4.152, 5.703], [8.193, 6.123, 6.194], [9.105, 8.671, 5.667], [9.167, 3.045, 11.514], [4.116, 3.674, 14.206], [9.259, 0.32, 9.938], [6.747, 1.367, 12.069], [9.963, 10.041, 5.98], [0.976, 9.902, 5.46], [5.645, 8.907, 6.752], [2.952, 1.328, 8.652], [6.354, 1.024, 10.56], [9.637, 3.001, 15.739], [7.001, 7.032, 11.715], [3.874, 6.752, 11.666], [1.308, 2.072, 11.287], [2.916, 4.138, 13.216], [9.461, 5.695, 9.575], [2.338, 2.895, 6.231], [5.94, 2.614, 12.68], [3.783, 6.616, 10.082], [6.979, 6.145, 10.296], [3.351, 7.867, 7.826], [0.69, 3.065, 6.099], [9.98, 10.101, 7.602], [4.397, 5.188, 6.341], [5.222, 10.452, 10.086], [5.892, 9.171, 9.35], [3.579, 5.317, 12.348], [5.934, 4.643, 6.138], [2.359, 10.478, 6.075], [3.961, 5.355, 7.91], [3.424, 9.337, 5.653], [2.252, 0.192, 7.708], [2.692, 1.472, 5.481], [4.458, 0.77, 8.916], [8.807, 7.499, 6.8], [10.143, 7.243, 7.663], [4.354, 6.725, 5.726], [0.362, 7.826, 10.442], [8.066, 3.823, 10.668], [6.594, 0.052, 13.018], [9.003, 0.622, 8.383], [7.481, 0.161, 7.954], [2.561, 7.65, 12.079], [3.92, 4.92, 23.111], [5.07, 3.169, 23.536], [8.09, 8.336, 19.436], [5.428, 6.509, 17.978], [0.277, 10.139, 18.225], [10.5, 2.016, 14.169], [10.32, 3.178, 23.54], [7.05, 9.963, 16.487], [6.716, 6.688, 19.878], [9.512, 5.172, 17.81], [2.628, 3.176, 23.486], [1.579, 3.304, 19.813], [5.391, 4.92, 21.722], [6.591, 1.613, 17.978], [0.927, 9.709, 15.648], [5.39, 8.422, 21.719], [10.317, 10.178, 23.535], [2.861, 0.209, 15.353], [7.875, 10.176, 23.485], [7.917, 8.426, 21.528], [5.392, 1.423, 21.717], [9.541, 8.447, 17.731], [2.626, 10.173, 23.482], [1.86, 4.675, 14.345], [1.468, 6.554, 19.886], [2.67, 1.428, 21.527], [1.731, 1.782, 14.998], [2.668, 8.427, 21.523], [3.675, 9.204, 14.317], [5.068, 10.172, 23.532], [5.065, 6.67, 23.534], [9.328, 10.099, 19.685], [3.041, 8.436, 19.416], [1.256, 10.178, 22.009], [2.758, 1.507, 19.37], [7.919, 4.924, 21.53], [10.316, 6.675, 23.536], [1.083, 7.128, 15.338], [7.874, 6.679, 23.485], [4.309, 6.086, 16.382], [6.509, 3.172, 22.01], [5.482, 10.251, 17.927], [1.259, 3.179, 22.011], [1.528, 10.176, 19.877], [3.991, 0.571, 16.93], [7.92, 1.428, 21.529], [7.18, 7.566, 17.597], [7.878, 3.176, 23.487], [0.234, 6.709, 18.308], [3.918, 8.421, 23.108], [9.169, 8.425, 23.113], [8.133, 4.927, 19.376], [6.505, 6.672, 22.011], [9.172, 4.925, 23.114], [2.624, 6.677, 23.478], [3.924, 1.422, 23.111], [6.766, 10.045, 19.671], [8.152, 1.361, 19.406], [6.507, 10.174, 22.01], [0.14, 8.427, 21.723], [1.422, 1.339, 17.897], [3.941, 3.179, 18.891], [9.191, 3.126, 19.35], [1.642, 5.153, 17.544], [9.172, 1.427, 23.114], [2.466, 5.796, 15.853], [0.142, 1.431, 21.723], [2.669, 4.922, 21.525], [1.254, 6.676, 22.007], [1.602, 8.394, 18.04], [4.022, 10.391, 19.481], [0.14, 4.926, 21.721], [3.878, 6.318, 19.285], [9.301, 6.725, 19.75], [6.245, 2.486, 15.322], [8.148, 8.52, 16.355], [9.59, 3.612, 13.001], [5.698, 3.178, 18.477], [6.54, 4.749, 17.978], [9.313, 1.09, 17.676], [4.633, 8.416, 18.077], [7.937, 1.426, 15.911], [2.67, 4.883, 19.562], [0.063, 3.167, 17.681], [4.28, 1.115, 14.059], [9.19, 10.02, 11.848], [9.209, 0.586, 14.4], [4.78, 9.973, 13.098], [0.58, 1.03, 12.304], [8.367, 1.668, 12.01], [6.792, 3.17, 19.977], [9.38, 5.611, 13.769]]}, "structure_after_r2SCAN": {"cell_angstrom": [10.5, 10.5, 29.0], "elements": "O O O O O Si Si Si Si O Si Si O O O O O O O O Si Si O O Si Si O O O O Si O O Si Si O O Si O O Si Si Si Si O Si O O O O O O Si Si O O O Si O O O O O Si O O O O O Si O O Hf O Hf Hf Hf Hf O O O O O O O O O O O Hf O O O O O O O O O O O O O O Hf Hf Hf O O O O O Hf Hf Hf O O O O O Hf Hf Hf Hf Hf Hf O Hf O Hf Hf O O O O O Hf Hf O O Hf O O O O O O Ga O Ga O O O Lu Ga Lu O Lu O Ga O O O Lu", "tags": "01101001111001001110010101100011110000111111101110000111000000000011100122111121112121122122212112121221121221212121121212212222112211112122211211111111111111111111", "positions_angstrom": [[1.5, 6.109, 8.795], [7.774, 5.98, 12.792], [0.46, 8.6, 12.93], [9.453, 1.032, 5.468], [0.436, 6.097, 12.137], [4.208, 8.184, 6.473], [9.647, 2.476, 6.263], [0.449, 8.205, 14.562], [1.034, 7.518, 11.787], [4.278, 9.974, 11.377], [7.957, 5.059, 9.594], [3.072, 6.487, 8.662], [7.533, 4.379, 8.165], [9.398, 7.566, 14.655], [8.498, 3.562, 5.85], [2.8, 2.696, 7.787], [2.119, 1.344, 10.01], [-0.07, 2.782, 10.518], [5.378, 7.126, 12.123], [9.347, 2.106, 7.826], [7.524, 4.675, 6.578], [4.869, 2.529, 14.236], [7.769, 8.031, 7.907], [2.204, 2.95, 11.966], [6.704, 9.218, 7.937], [0.068, 6.764, 9.127], [7.769, 8.366, 11.685], [3.265, 4.152, 5.703], [8.193, 6.123, 6.194], [9.105, 8.671, 5.667], [9.079, 2.957, 11.392], [3.722, 3.715, 14.194], [9.19, 0.367, 9.951], [6.606, 1.44, 12.233], [9.963, 10.041, 5.98], [0.976, 9.902, 5.46], [5.645, 8.907, 6.752], [2.952, 1.328, 8.652], [6.2, 1.059, 10.743], [9.129, 2.498, 15.424], [7.012, 6.942, 11.728], [3.895, 6.702, 11.629], [1.2, 1.967, 11.134], [2.62, 4.086, 12.982], [9.466, 5.675, 9.574], [2.338, 2.895, 6.231], [5.806, 2.704, 12.887], [3.847, 6.567, 10.052], [6.98, 6.163, 10.253], [3.351, 7.867, 7.826], [0.69, 3.065, 6.099], [9.98, 10.101, 7.602], [4.397, 5.188, 6.341], [5.178, 10.445, 10.121], [5.911, 9.209, 9.374], [3.421, 5.297, 12.305], [5.934, 4.643, 6.138], [2.359, 10.478, 6.075], [3.961, 5.355, 7.91], [3.424, 9.337, 5.653], [2.252, 0.192, 7.708], [2.692, 1.472, 5.481], [4.458, 0.77, 8.916], [8.807, 7.499, 6.8], [10.143, 7.243, 7.663], [4.354, 6.725, 5.726], [0.36, 7.908, 10.321], [7.983, 3.791, 10.616], [6.361, 0.246, 13.336], [9.003, 0.622, 8.383], [7.481, 0.161, 7.954], [2.63, 7.691, 11.957], [4.016, 4.294, 22.595], [5.166, 2.543, 23.02], [8.196, 7.716, 18.959], [5.557, 5.952, 17.547], [0.312, 9.534, 17.76], [10.22, 1.771, 13.943], [10.416, 2.552, 23.024], [6.978, 9.383, 16.002], [6.809, 6.093, 19.388], [9.667, 4.551, 17.31], [2.724, 2.55, 22.971], [1.697, 2.641, 19.288], [5.486, 4.294, 21.206], [6.675, 0.972, 17.505], [0.839, 9.449, 15.521], [5.485, 7.796, 21.203], [10.412, 9.552, 23.019], [2.606, 0.223, 15.449], [7.97, 9.55, 22.969], [8.012, 7.8, 21.012], [5.487, 0.797, 21.201], [9.614, 7.843, 17.288], [2.721, 9.547, 22.966], [1.446, 4.484, 14.018], [1.584, 5.982, 19.406], [2.765, 0.802, 21.011], [1.315, 1.765, 15.079], [2.763, 7.801, 21.007], [3.475, 9.27, 14.386], [5.163, 9.546, 23.016], [5.16, 6.044, 23.018], [9.372, 9.504, 19.221], [3.104, 7.771, 18.939], [1.351, 9.552, 21.493], [2.926, 0.892, 18.838], [8.014, 4.298, 21.014], [10.412, 6.049, 23.02], [1.318, 6.897, 14.979], [7.969, 6.053, 22.969], [4.468, 5.632, 15.941], [6.604, 2.546, 21.494], [5.5, 9.646, 17.611], [1.354, 2.553, 21.495], [1.604, 9.604, 19.367], [4.016, 0.357, 16.9], [8.016, 0.802, 21.013], [7.268, 7.026, 17.134], [7.973, 2.55, 22.971], [0.335, 6.106, 17.867], [4.013, 7.795, 22.592], [9.264, 7.799, 22.597], [8.227, 4.282, 18.87], [6.6, 6.046, 21.495], [9.267, 4.299, 22.598], [2.72, 6.051, 22.962], [4.019, 0.796, 22.595], [6.831, 9.424, 19.189], [8.226, 0.793, 18.9], [6.602, 9.548, 21.494], [0.235, 7.801, 21.207], [1.548, 0.689, 17.365], [4.064, 2.695, 18.424], [9.302, 2.504, 18.849], [1.825, 4.661, 17.086], [9.268, 0.801, 22.598], [2.615, 5.4, 15.462], [0.237, 0.805, 21.208], [2.765, 4.296, 21.009], [1.349, 6.05, 21.491], [1.674, 7.785, 17.566], [4.116, 9.703, 19.154], [0.235, 4.3, 21.205], [3.984, 5.731, 18.828], [9.386, 6.093, 19.268], [5.787, 2.406, 15.542], [8.182, 8.04, 15.925], [9.643, 3.502, 12.827], [5.77, 2.622, 17.695], [6.692, 4.224, 17.472], [9.361, 0.476, 17.155], [4.678, 7.841, 17.58], [7.618, 0.89, 15.425], [2.862, 4.198, 19.045], [0.084, 2.515, 17.098], [3.9, 1.224, 14.04], [9.19, 9.892, 11.813], [9.137, 0.127, 14.005], [4.539, 10.064, 13.167], [0.549, 0.917, 12.179], [8.233, 1.674, 12.078], [6.854, 2.566, 19.401], [9.62, 5.511, 13.57]]}, "run_times": ["melt and quench of 2 cells with the learned potential PET-MAD, 64 runs (164 atoms): 2,019 to 6,539 s each on 4 vCPUs (AMD EPYC, Intel Xeon).", "r²SCAN relaxation, 128 runs (164 atoms): 152 to 1,283 s each on 16 vCPUs (AMD EPYC, Intel Xeon).", "HSE06 single point, 3 runs (164 atoms): 629 to 732 s each on 16 vCPUs (AMD EPYC)."]}